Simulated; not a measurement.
{"formula": "Cs4Hg2PbSn", "space_group": "Amm2", "property": "refractive index and optical absorption", "method": {"name": "r²SCAN with spin–orbit coupling, by independent particles, with the shift that would give HSE06's gap without the coupling, and without excitons, local fields or phonons", "program": "dft", "known_error": "In our tests it missed 15 measured gaps of compounds of Tl, Pb or Bi by 0.4 eV on average, mostly too low, and eight refractive indices were 4% too high."}, "notes": ["Each transition is smeared by 0.1 eV, which limits how well an onset is placed.", "The remaining notes are on the crystal's structure and ground state.", "Without spin–orbit coupling, the gap in r²SCAN of a compound of Pb, Bi or Po can be far wider than the real one, as it is in PbTe and Bi₂Te₃."], "caution": "Some of these results are doubtful; see the notes after them.", "structure": {"cell": {"a": 7.323, "b": 12.116, "c": 8.536}, "sites": [["Cs", "4d", 0, 0.1656, 0], ["Cs", "4e", 0.5, 0.1668, 0.3299], ["Hg", "4c", 0.2531, 0, 0.6688], ["Pb", "2a", 0, 0, 0.4154], ["Sn", "2b", 0.5, 0, 0.9157]], "relaxed_in": "r²SCAN", "starting_structure": "a calculated one from the Open Quantum Materials Database"}, "values": {"refractive_index_at_long_wavelengths": 3.33, "electronic_permittivity": 11.1, "refractive_index_at_589_nm": 3.18, "refractive_index_at_589_nm_by_polarisation": {"along a": 3.23, "along b": 2.52, "along c": 3.86}, "birefringence_at_long_wavelengths": 0.815, "birefringence_at_589_nm": 1.343, "abbe_number": null, "onset_of_direct_absorption_at_1_per_μm_eV": 0.8, "onset_above_band_gap_eV": 0.08, "onset_of_direct_absorption_at_10_per_μm_eV": 1.41, "direct_absorption_at_589_nm_per_μm": 55, "efficiency_of_an_ideal_solar_cell_0.5_μm_thick_by_direct_absorption_percent": 22.4}, "ground_state": {"method": "r²SCAN", "program": "dft", "energy_above_hull_meV_per_atom": 0, "magnetic_order": "none"}, "notes_on_the_results": {"notes": ["Every transition is moved up by 0.17 eV, which without the coupling would make the least direct gap 0.74 eV, as in HSE06. The coupling narrows r²SCAN's least direct gap by 0.03 eV, to 0.55 eV, which the shift makes 0.72 eV. It narrows r²SCAN's band gap by 0.03 eV, and the same change turns the 0.74 eV in HSE06 into 0.71 eV.", "Some polarisation reaches 1 per μm at 0.72 eV, and at 1.03 eV all of them do, a spread of 0.32 eV. By axis, it is first reached at 1.03 eV along a, 0.72 eV along b and 1.01 eV along c.", "Up to 8 eV, the mean ε₂, smoothed by 0.1 eV, has peaks of 17 at 1.8 eV and 3.8 at 5.3 eV.", "Light of 589 nm lies above the direct gap, so the index there is the real part of a complex one, which we haven't tested and which can change fast with the wavelength. The mean index doesn't rise from 656 nm to 486, where it is 3.69 and 2.05, so it has no Abbe number.", "Sunlight (AM1.5G) offers 59.9 mA/cm² above the band gap of 0.71 eV, of which a film 500 nm thick on a mirror, with no reflection at its front, absorbs 55.7. With only the radiative loss of a perfect absorber with that gap, a film's efficiency would be 22.4%.", "Without the coupling, by the same functional and shift, absorption would reach 1 per μm at 0.83 eV, which is 0.09 eV above its band gap of 0.74 eV; the spread between polarisations would be 0.45 eV; at 589 nm the absorption would be 66 per μm and the index 3.42; a film's efficiency would be 22.9%.", "The coupling could be strong enough here to have inverted the bands, which this crystal's symmetry wouldn't show. If it has, this isn't an ordinary insulator's spectrum.", "The onsets share the error of HSE06's gap. In our tests on 27 semiconductors to which it gave under 1 eV, HSE06 missed the measured gap by 0.2 eV on average."]}, "run_times": {"this_property": ["r²SCAN single point, 2 runs (8 atoms): 17 s (36 k-points) and 24 s (5×5×5 k-mesh) on 4 vCPUs (Intel Xeon).", "HSE06 single point with band energies (8 atoms, 60 k-points, bands at 10 k-points): 38 s on 32 vCPUs (Intel Xeon).", "r²SCAN+SOC single point with band energies (8 atoms, 48 k-points, with a search for the band edges over many further k-points): 35 s on 16 vCPUs (Intel Xeon).", "r²SCAN+SOC ground state and band symmetries (8 atoms, 4×4×4 k-mesh): 97 s on 16 vCPUs (Intel Xeon).", "r²SCAN+SOC single point with independent-particle optics (8 atoms, 64 k-points, 1,728-point k-mesh for the optics, 228 bands): 14 min on 16 vCPUs (Intel Xeon).", "r²SCAN single point with independent-particle optics (8 atoms, 64 k-points, 1,728-point k-mesh for the optics, 114 bands): 1.9 min on 16 vCPUs (Intel Xeon).", "r²SCAN single point with independent-particle optics (8 atoms, 105 k-points, 114 bands, k·p interpolation between the k-points): 89 s on 4 vCPUs (Intel Xeon).", "Together these used 5.3 vCPU-hours."]}}